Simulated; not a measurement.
{"formula": "Na5CuO2S", "space_group": "P4/mmm", "property": "orbital make-up of the electronic states", "method": {"name": "r²SCAN, with Löwdin's projections of the states", "program": "our DFT code", "known_error": "In our tests on 61 crystals, our DFT code and VASP agreed within 0.05 eV on a centre and 1 point on a share nine times in ten, but another choice of orbitals often changes a share by 10 to 60% of itself, and typically moves a centre by 0.1 eV, or by 0.3 for an early metal's d and 0.7 for a metal's p."}, "notes": ["Our DFT code projects the states on free atoms' orbitals, made orthogonal by Löwdin's method, and our own script averages over energy, so counts and shares are approximate.", "A shell's centre is the mean energy of the middle 80% of its filled states, over all its element's atoms, and its marks are the means around their 10% and 90% points. Its count includes its share of the bonds, so a formally empty shell has one too.", "What a shell has below the lowest energy that is counted, as in the 2s bands of N, O and F, is left out, so its count can be short.", "Energies are from the valence-band top, and states are counted down to −12 eV. A shell may have gaps between its marks, so its centre is a mean and needn't be a level. Weight in a distant band can pull a mark far out, and the centre too.", "The shares of the highest filled and the lowest empty state are means over any states that are degenerate with them. Those within 0.3 eV can differ, since a flatter band nearby can outweigh that state.", "The remaining notes are on the crystal's structure and ground state.", "r²SCAN puts Cu's and Ag's filled d levels too high, so such a compound's gap is typically 0.6 to 1.1 eV too narrow, and can close."], "caution": "Some of these results are doubtful; see the notes after them.", "values": {"filled_shells": {"Cu 3d": {"electrons_per_atom": 9.5, "centre_eV": -1.51, "lower_mark_eV": -3.5, "upper_mark_eV": -0.1}, "O 2p": {"electrons_per_atom": 5.3, "centre_eV": -2.51, "lower_mark_eV": -4.1, "upper_mark_eV": -0.2}, "S 3p": {"electrons_per_atom": 5.4, "centre_eV": -1.46, "lower_mark_eV": -2.2, "upper_mark_eV": -1.0}}, "shares_within_0.3_eV_of_the_valence_band_top_percent": {"Cu 3d": 51, "O 2p": 42, "S 3p": 3, "the rest": 3}, "shares_within_0.3_eV_of_the_conduction_band_bottom_percent": {"Cu 3d": 17, "O 2p": 12, "S 3p": 2, "the rest": 69}, "shares_of_the_highest_filled_state_percent": {"Cu 3d": 46, "O 2p": 45, "S 3p": 7, "the rest": 2}, "shares_of_the_lowest_empty_state_percent": {"Cu 3d": 22, "O 2p": 8, "the rest": 70}}, "structure": {"cell": {"a": 4.519, "c": 8.097}, "sites": [["Na", "1a", 0, 0, 0], ["Na", "4i", 0, 0.5, 0.2397], ["Cu", "1b", 0, 0, 0.5], ["O", "2g", 0, 0, 0.2797], ["S", "1c", 0.5, 0.5, 0]], "relaxed_in": "r²SCAN", "starting_structure": "a measured one from the Crystallography Open Database"}, "ground_state": {"method": "r²SCAN", "program": "our DFT code", "energy_above_hull_meV_per_atom": 0, "magnetic_order": "none"}, "notes_on_the_results": {"notes": ["The rest of the states lies in shells that aren't named, such as most elements' outer s, or in no orbital, as between the atoms. At the conduction-band bottom it is so large that the named shells are a poor description. Most metals' empty p shells aren't projected on, so their neighbours' counts and shares take in part of that weight."]}, "run_times": {"this_property": ["Our DFT code, r²SCAN single point with density of states (9 atoms, 108 k-points, 1,008-point k-mesh for the density of states): 5 s on 16 vCPUs (AMD EPYC)."]}}